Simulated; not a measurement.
{"formula": "ScIn(BO3)2", "space_group": "R-3", "property": "lattice thermal conductivity", "of": {"temperature_K": 600}, "method": {"name": "the phonons' Boltzmann equation with three-phonon, four-phonon and isotope scattering, and wave-like tunnelling between branches, on forces from r²SCAN", "program": "The DFT code, phono3py 4.13 and FourPhonon 1.3, with our own scripts for the force constants", "known_error": "In our test of r²SCAN near 300 K on 44 crystals that are bonded in three dimensions, it lay typically 13% above single crystals' measured values and 50% above polycrystals', and one in ten was off by a factor of 2."}, "notes": ["The crystal is taken as perfectly ordered, and any mixing of its elements on one kind of site, as in a solid solution, would usually lower the conductivity, and greatly if their masses differ widely.", "The conductivity is a mean over directions, for the perfect lattice as it is at 0 K, whether or not that survives to this temperature.", "The force constants were fitted to the forces in 142 randomly displaced supercells, with Born charges found by perturbation theory with r²SCAN.", "The strongest bonds set the cubic forces' share, which says little of a loosely held atom.", "The carriers' medians are weighted by the heat that each mode carries, and that of the free path needn't be the product of the other two. These medians follow whichever modes still carry the heat, so more scattering can raise them.", "Branches are counted from the lowest at each wavevector.", "The phonons' mesh has 1,089 wavevectors, and a listed mode's share of the heat is that of all its equivalent wavevectors together. The modes nearest Γ also stand for the longer waves that the mesh misses, so their shares, and those of the lowest frequencies, depend on the mesh.", "Tunnelling between branches is in the conductivity, and is left out of the shares of the heat and of the medians.", "The grains' walls are taken to scatter every phonon. The values by axis within one grain have the bulk crystal's tunnelling.", "Wavevectors q are in the reciprocal axes of the conventional cell.", "The remaining notes are on the crystal's structure and ground state.", "The gap in r²SCAN is typically 20 to 30% too narrow, by our tests."], "structure": {"cell": {"a": 4.804, "c": 15.387}, "sites": [["Sc", "3a", 0, 0, 0], ["In", "3b", 0, 0, 0.5], ["B", "6c", 0, 0, 0.2503], ["O", "18f", 0.0084, 0.2907, 0.7493]], "relaxed_in": "r²SCAN", "starting_structure": "a calculated one, made by putting other elements into a structure from the Materials Project or the Crystallography Open Database and relaxing it with the learned potential PET-OMat"}, "values": {"conductivity_W_per_m_K": 6.6, "conductivity_by_axis_W_per_m_K": {"a": 7.0, "b": 7.0, "c": 5.8}, "isotopically_pure_conductivity_W_per_m_K": 6.8, "conductivity_in_100_nm_grains_W_per_m_K": 4.8, "conductivity_by_axis_within_one_100_nm_grain_W_per_m_K": {"a": 5.3, "b": 5.3, "c": 3.8}, "frequency_below_which_heat_is_carried_in_100_nm_grains_cm-1": {"50%": 110, "90%": 285}, "percent_of_heat_by_the_lowest_three_branches_in_100_nm_grains": 68, "lattice_thermal_diffusivity_mm2_per_s": 1.9, "isochoric_heat_capacity_MJ_per_m3_K": 3.42, "heat_carriers": {"median_free_path_nm": 24, "median_speed_km_per_s": 3.7, "median_lifetime_ps": 5.1, "percent_of_heat_capacity_that_carries_half_the_heat": 0.79}, "frequency_below_which_heat_is_carried_cm-1": {"50%": 86, "90%": 244}, "percent_of_heat_by_frequency_cm-1": {"0 to 50": 24, "50 to 100": 33, "100 to 150": 19, "150 to 200": 6, "200 to 250": 9, "250 to 300": 3, "300 to 350": 1, "350 to 400": 1, "over 400": 4}, "percent_of_heat_by_branch": {"1": 26, "2": 26, "3": 24, "4": 3, "5": 3, "6": 4, "7 to 30": 13}, "modes_that_carry_the_most_heat": [{"branch": 3, "at": "q = (1/11, 0, 0)", "equivalent_wavevectors": 6, "frequency_cm-1": 63, "speed_km_per_s": 8.4, "lifetime_ps": 12, "percent_of_heat": 5.4}, {"branch": 2, "at": "q = (1/11, 0, 0)", "equivalent_wavevectors": 6, "frequency_cm-1": 34, "speed_km_per_s": 4.8, "lifetime_ps": 37, "percent_of_heat": 5.4}, {"branch": 3, "at": "q = (0, 0, 1/3)", "equivalent_wavevectors": 2, "frequency_cm-1": 48, "speed_km_per_s": 6.6, "lifetime_ps": 51, "percent_of_heat": 5.2}, {"branch": 2, "at": "q = (1/11, 0, 1/3)", "equivalent_wavevectors": 6, "frequency_cm-1": 40, "speed_km_per_s": 3.8, "lifetime_ps": 46, "percent_of_heat": 3.7}, {"branch": 1, "at": "q = (0, 1/11, 1/3)", "equivalent_wavevectors": 6, "frequency_cm-1": 42, "speed_km_per_s": 4.1, "lifetime_ps": 32, "percent_of_heat": 3.0}, {"branch": 3, "at": "q = (0, 1/11, 1/3)", "equivalent_wavevectors": 6, "frequency_cm-1": 75, "speed_km_per_s": 7.0, "lifetime_ps": 8.4, "percent_of_heat": 2.3}, {"branch": 1, "at": "q = (1/11, 0, 0)", "equivalent_wavevectors": 6, "frequency_cm-1": 30, "speed_km_per_s": 4.2, "lifetime_ps": 20, "percent_of_heat": 2.2}, {"branch": 1, "at": "q = (1/11, 0, 1/3)", "equivalent_wavevectors": 6, "frequency_cm-1": 38, "speed_km_per_s": 3.7, "lifetime_ps": 28, "percent_of_heat": 2.2}], "heat_capacity_weighted_anharmonic_linewidth_percent_of_frequency": 2.4, "cubic_forces_at_classical_thermal_displacements_percent_of_harmonic": 19, "four_phonon_percent_of_heat_carrying_phonons_scattering": 8, "tunnelling_percent_of_conductivity": 7}, "ground_state": {"method": "r²SCAN", "program": "dft", "energy_above_hull_meV_per_atom": 0, "magnetic_order": "none"}, "notes_on_the_results": {"notes": ["The conductivity would be 9% higher without four-phonon scattering, and 1% higher in the relaxation-time approximation.", "Our own correction for the longest sound waves, which phono3py's mesh samples poorly, gives 13% of the conductivity.", "Tunnelling isn't calculated again for the mean values without four-phonon scattering, with one isotope of each element and in grains, but is held at 0.47 W/(m K).", "By the fitted force constants, the lowest optical mode at Γ is 175 cm⁻¹, with 50% of its kinetic energy on O, 32% on In and 15% on Sc; and the lowest mode of the waves that double the cell, at q = (0, 1/2, 1), is 100 cm⁻¹, with 68% of its kinetic energy on In, 18% on Sc and 12% on O.", "A separate calculation of its harmonic spectrum, by frozen waves, found no imaginary mode at its own wavevectors."]}, "run_times": {"this_property": ["Drawing of randomly displaced supercells: 2 s on 4 vCPUs (AMD EPYC).", "r²SCAN single point, 132 runs: from 6 s (30 atoms, 9 k-points) to 24 s (50 atoms, 9 k-points) on 4 vCPUs, summing to 34 min.", "r²SCAN single point, 14 runs (50 atoms, 12 k-points): 6 to 12 s each on 16 vCPUs (AMD EPYC), summing to 2.3 min.", "r²SCAN DFPT permittivity and Born charges with their ground state (10 atoms, 100 k-points, further k-points of its own for the field's response): 7 s on 16 vCPUs (AMD EPYC).", "phono3py and FourPhonon, phonon Boltzmann transport with three-phonon scattering and randomly sampled four-phonon processes, after a fit of force constants to given forces (10 atoms, 1,089 three-phonon q-points): 3.9 min on 16 vCPUs (AMD EPYC).", "Together these used 4.0 vCPU-hours."]}}